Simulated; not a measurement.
{"property": "core-level binding energies and their shifts (XPS)", "surface": "bare InP(110)", "species": "HBr (hydrogen bromide), after a reaction on the surface. It is split into Br (bonded to the surface's In) and H (bonded to the surface's P). Within the adsorbate 1 Br–H bond opened.", "structure_from": "r²SCAN+rVV10 in our DFT code relaxed it, after a search with a learned potential. That search was for the whole adsorbate and met this product on the way, so other products may lie lower, and the barrier to it wasn't calculated. In that functional it lies at -1.60 eV from the clean slab and the free adsorbate.", "series": ["Core levels of the products of the adsorption of the hydrides of Ge, As, Se and Br on bare InP(110), changing the element", "Core levels of the products of the adsorption of the hydrogen halides on bare InP(110), changing the halogen", "Core levels of the products of the adsorption of HBr on the bare (110) faces of zinc-blende semiconductors, changing the compound"], "slab": "The slab was cut from the bulk crystal, with 5 atomic layers and a bare, relaxed back. The lowest 2 are held. Here its cell has 30 In, 30 P, Br and H in all, on 1.47 nm², which makes 0.68 of the added species per nm².", "definition": "A binding energy is the energy that takes one electron out of that atom's core shell, with the other electrons relaxed and the nuclei held, as in the main line of an X-ray photoelectron spectrum (XPS). It counts from the clean face's vacuum level, with the substrate's own lines held where they are on the clean face, as spectra are aligned in practice. A measured spectrum counts from the sample's Fermi level, and so lies several eV lower, so it's the distances between the lines here, the substrate's included, that compare with one. A shift is this line less the other, so that a positive one is a higher binding energy. Its initial-state part is the change in the depth of the shell's Kohn–Sham level without a hole, and its final-state part is the rest, which is negative where the hole is better screened. Satellites, multiplets and vibrations are left out.", "method": "Plane-wave PAW DFT in VASP 6.6.1, in r²SCAN, HSE06 and PBEsol, all on that one structure, with a cutoff of 450 eV, real-space projectors, Gaussian smearing of 0.05 eV, a shifted 2×2 mesh, and the Coulomb kernel cut off across the vacuum. The PAW files are In_d, P_GW, Br_GW and H. Each energy is the difference of two self-consistent total energies, with and without the hole (ΔSCF). The hole is spherical and has no spin, and the rest of the core is frozen. The runs have no spin. The electron leaves the slab. Our own classical correction turns the thin slab, with a hole in every cell, into a thick solid with one hole. It treats the hole as a charge in a layered dielectric (after Komsa and Pasquarello, Phys. Rev. Lett. 110, 095505, 2013), whose permittivity is the slab's own answer to a field in r²SCAN. With a hole the bands' fillings are held, with few or no empty bands, so VASP's warnings of too few bands and of their order are expected. The energy is minimised until a step gains under 3 meV, or for at most 16 steps (twice, if those still gain over 30), in PBEsol from the ground state's orbitals, and then in each other functional from the last one's. That aims at the state which grows out of the ground state, though where the hole pulls an empty level down, electrons can drift into it. HSE06 took one point of that mesh, plus r²SCAN's change from there to the whole mesh. Charges are Bader's, from critic2, and count the hole's own. They're only a rough guide to a shift, since a hole makes its atom's basin swell, and the border between two atoms of one element moves easily. So a species' gain of Bader electrons overstates what the hole draws from the slab, most of all where its atom is bonded to the surface. A bond here is a distance within about 0.4 Å of the sum of two covalent radii.", "scale": "The calculation gives only differences, so each functional is made to match one measured line of each element, which no shift depends on: Br 3d5/2 at 77.36 eV in HBr gas (as given by Beach, 1985); In 3d5/2 at 443.9 eV from the Fermi level in indium (as given by the X-Ray Data Booklet), with HSE06 made to match r²SCAN on InMe3 gas instead; P 2p3/2 at 137.04 eV in PH3 gas (our estimate from the 136.87 eV of Perry et al., 1974, on a later calibration). ", "known_errors": "Our lab check was on bare and ended faces of Si, Ge, diamond and SiC, small organic molecules on Si and Ge, and bare III–V faces. r²SCAN missed 31 measured shifts between two lines of one element in one sample by 0.12 eV on average, or 25% of their mean size (HSE06 by 0.12 eV and PBEsol by 0.14 eV), and by 0.6 at most, and had the right sign in 24 of the 25 of 0.2 eV or more. It missed 6 distances between lines of unlike elements by 0.17 eV on average, or 0.06% (HSE06 by 0.16 eV and PBEsol by 0.24 eV), and by 0.3 at most. In a change of those from one species or surface to another it missed by 0.23 eV, or 25% of the changes' mean size. That met our own marks. It had no case like this one, with such a species on this sort of substrate, so these values' errors may be larger. The scale of In is set in a metallic crystal, and carries over to other materials less well. On such scales r²SCAN's binding energies of gases were off from measurements by -0.1 to +0.1 eV for Sn, -1.2 to -0.3 eV for Ti, -1.1 to -0.3 eV for Cr, +0.3 to +0.4 eV for Fe and +0.2 to +0.9 eV for Co (at most 0.3%), and no other element was tested. A distance between such a line and another element's has that error too, and shifts between like compounds should be surer. On the molecules by which we chose the PAW files, r²SCAN's shifts differed on average from those of all-electron PySCF, whose whole core relaxes, by 0.08 eV for Br (3%; 4 molecules; 0.01 eV in the final-state part alone), 0.04 eV for In (2%; 3 molecules; 0.08 eV in the final-state part alone) and 0.25 eV for P (7%; 6 molecules; 0.10 eV in the final-state part alone). In tests on a few insulators and semiconductors, a line moved by 0.03 eV on average and 0.16 at most with the holes twice as far apart, at the same coverage (21 holes, in PBEsol); by 0.03 eV on average and 0.10 at most with a thicker slab (9 holes, in PBEsol); by 0.01 eV on average and 0.08 at most with a finer k-mesh (15 holes, in PBEsol); by 0.03 eV on average and 0.13 at most with a cutoff of 600 eV and exact projectors (9 holes, in r²SCAN). Between our thin slabs of one compound, the distance of the substrate's own lines from each other varies by up to about 0.4 eV (0.7 in SrTiO₃). No shift of a surface species from a free molecule was checked against measurements, and such a one also has the error of the face's vacuum level. The lines are for this coverage, and include the field of the species in the other cells. In three PBEsol tests outside metals, a quarter of the coverage moved a line by 0.14 to 0.37 eV, or 14 to 27% of the species' change to the vacuum level. A line also depends on its structure: bonds 0.02 Å shorter moved one molecule's Hf 4f by 0.22 eV.", "substrate": {"about": "Its own lines are of a hole on one atom near the clean slab's middle, which is only 4 Å under its outermost atoms, moved by their initial-state shifts to the mean of that element's atoms there.", "binding_energy_eV": {"In 3d5/2": {"r²SCAN": 449.21, "HSE06": 449.18, "PBEsol": 449.12}, "P 2p3/2": {"r²SCAN": 133.32, "HSE06": 133.34, "PBEsol": 133.51}}, "electronic_permittivity_in_the_slab's_middle_in_r²SCAN": 10.1, "change_of_the_vacuum_level_from_the_clean_face's_in_r²SCAN_eV": 0.31}, "lines": [{"line": "Br 3d5/2", "atom": "Br1", "which_is": "Br, bonded to In of the surface", "atoms_like_it_with_itself": 1, "bond_lengths_ang": {"surface In": [2.57]}, "height_over_the_clean_face's_outermost_heavy_atom_ang": 1.6, "binding_energy_eV": {"r²SCAN": 72.87, "HSE06": 72.82, "PBEsol": 72.93}, "shifts": [{"from": "free HBr's Br bonded to H", "eV": {"r²SCAN": -4.49, "HSE06": -4.54, "PBEsol": -4.43}, "initial-state_part_in_r²SCAN_eV": -1.54, "final-state_part_in_r²SCAN_eV": -2.95}], "in_r²SCAN": {"bader_charge_without_and_with_the_hole_e": [-0.61, 0.08], "species'_gain_of_bader_electrons_with_the_hole": 0.32, "correction_for_the_hole's_images_already_included_eV": 2.21}}, {"line": "In 3d5/2", "atom": "In2", "which_is": "surface In bonded to 3 P, and to Br of the species", "atoms_like_it_with_itself": 1, "bond_lengths_ang": {"P": [2.55, 2.56, 2.59], "species Br": [2.57]}, "height_over_the_clean_face's_outermost_heavy_atom_ang": -0.2, "binding_energy_eV": {"r²SCAN": 448.9, "HSE06": 448.86, "PBEsol": 448.84}, "shifts": [{"from": "the substrate's own line", "eV": {"r²SCAN": -0.31, "HSE06": -0.32, "PBEsol": -0.28}, "initial-state_part_in_r²SCAN_eV": -0.56, "final-state_part_in_r²SCAN_eV": 0.25}], "in_r²SCAN": {"bader_charge_without_and_with_the_hole_e": [1.02, 1.18], "correction_for_the_hole's_images_already_included_eV": 2.01}}, {"line": "P 2p3/2", "atom": "P3", "which_is": "surface P bonded to H and 3 In", "atoms_like_it_with_itself": 1, "bond_lengths_ang": {"H": [1.42], "In": [2.56, 2.56, 2.61]}, "height_over_the_clean_face's_outermost_heavy_atom_ang": -0.4, "binding_energy_eV": {"r²SCAN": 134.2, "HSE06": 134.21, "PBEsol": 134.26}, "shifts": [{"from": "the substrate's own line", "eV": {"r²SCAN": 0.88, "HSE06": 0.87, "PBEsol": 0.75}, "initial-state_part_in_r²SCAN_eV": 0.49, "final-state_part_in_r²SCAN_eV": 0.39}], "in_r²SCAN": {"bader_charge_without_and_with_the_hole_e": [-0.19, -0.58], "correction_for_the_hole's_images_already_included_eV": 1.95}}], "agreement_of_the_functionals": {"shifts_whose_sign_they_agree_on": 3, "shifts_whose_sign_they_disagree_on": 0, "their_mean_span": "0.09 eV, or 5% of the shifts' mean size"}, "clean_face's_top_atoms'_binding_energies_in_r²SCAN_eV": ["P bonded to 3 In, 0.0 Å deep: 133.15", "In bonded to 3 P, 0.7 Å deep: 449.51"], "structure": {"about": "In Å, with z along the outward normal. The atoms with lines are numbered, and the rest of the species and the slab's nearest atoms follow.", "cell_ang": [[12.486, 0.0, 0.0], [0.0, 11.772, 0.0], [0.0, 0.0, 21.0]], "atoms": ["Br1 0.00 0.00 0.00", "In2 0.22 1.77 -1.85", "P3 -1.82 -2.97 -1.97", "H -1.81 -2.08 -0.87", "P -1.82 3.28 -1.57", "In 0.50 -4.01 -2.25", "In -4.13 -4.04 -2.29", "P 2.30 3.23 -1.56", "P 0.27 0.17 -3.88", "In -1.78 -1.28 -3.96"]}, "run_times": ["the ground state of a slab in VASP, in PBEsol and then r²SCAN, with its answer to a field (62 atoms): 722 s on 16 vCPUs (Intel Xeon).", "the ground state of a slab in VASP, in PBEsol and then r²SCAN and then HSE06 (62 atoms): 1,382 s on 16 vCPUs (AMD EPYC).", "a core hole of a slab in VASP, in PBEsol and then r²SCAN, 3 runs (62 atoms): 460 to 578 s each on 16 vCPUs (AMD EPYC).", "a core hole of a slab in VASP, in PBEsol and then r²SCAN and then HSE06, 3 runs (62 atoms): 802 to 1,502 s each on 16 vCPUs (AMD EPYC, Intel Xeon)."]}